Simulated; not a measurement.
{"formula": "La2InBi", "space_group": "Cmcm", "property": "optical response and colour of a metal", "method": {"name": "r²SCAN+rVV10", "program": "dft", "known_error": "In our tests on 21 metals, its reflectance near 633 nm missed the measured one by 4 percentage points in the median, but by 19 to 28 in copper, TiN and AuAl₂, and in an earlier test by 38 in VN."}, "notes": ["The spectrum is that of independent particles, without local fields or spin–orbit coupling. The free electrons' damping isn't calculated, but taken as 0.1 eV. The transitions between bands are smeared by 0.1 eV, and their lifetimes, which would smooth peaks and dips, are left out.", "A reflectance is a flat surface's at normal incidence, and the colour is that of its mirror reflection in daylight. They and ε are means over polarisations. The film is free-standing and has that mean ε, and the sunlight is AM1.5G. The sphere is far smaller than the wavelength, and a value for a range is a mean over photon energy.", "r²SCAN+rVV10 misplaces the f levels of La, so the transitions from or to them are unreliable.", "The lowest plasmon is taken as the first energy at which ε₁ rises through zero with an ε₂ under 2, or under 5 if that zero is sharp. The strongest peak of energy loss can lie far higher. Over 8 eV ε₁ often grazes zero, so the plasmon can be many eV wide, and another zero could have counted. Its energy hasn't been tested against measurement."], "values": {"unscreened_plasma_energy_of_free_electrons_eV": 1.8, "least_unscreened_plasma_energy_over_polarisations_eV": 0.79, "polarisation_of_plasmon_and_onset": "along a", "lowest_plasmon_eV": 11.41, "interband_onset_eV": null, "reflectance_percent": {"450 nm": 42, "550 nm": 41, "633 nm": 43, "650 nm": 43}, "permittivity_at_633_nm": {"ε1": 7.2, "ε2": 15}, "interband_ε2": {"0.5 eV": 13, "0.75 eV": 15, "1 eV": 14, "1.25 eV": 13, "1.5 eV": 14, "2 eV": 14, "3 eV": 10, "5 eV": 9.8}, "colour_CIELAB": {"L*": 71, "a*": 1, "b*": 1, "C*": 1}, "sunlight_absorbed_by_an_opaque_piece_percent": 57, "daylight_through_a_10_nm_film_percent": 32, "width_of_hyperbolic_range_eV": 0.0, "absorption_of_a_small_sphere_in_water_um2_per_um3": {"400 to 700 nm": 15, "700 to 1350 nm": 5.0}, "mean_interband_ε2_from_800_to_2500_nm": 14}, "structure": {"cell": {"a": 4.777, "b": 25.448, "c": 4.606}, "sites": [["La", "4c", 0, 0.0615, 0.25], ["La", "4c", 0, 0.3173, 0.25], ["In", "4c", 0, 0.462, 0.25], ["Bi", "4c", 0, 0.1884, 0.25]], "relaxed_in": "r²SCAN+rVV10", "starting_structure": "a calculated one from the Alexandria database"}, "ground_state": {"method": "r²SCAN+rVV10", "program": "dft", "energy_above_hull_meV_per_atom": 43, "magnetic_order": "none"}, "notes_on_the_results": {"notes": ["The free electrons' plasma energy is 1.80 eV (2.2 along a, 0.8 along b and 2.1 along c). The plasmon is given for light polarised along a, where the crystal conducts best. That polarisation's ε₁ first rises through zero at 0.49 eV, but with an ε₂ of 17 that is too damped to count as a plasmon. The lowest zero that is sharp, or has little loss, is the plasmon at 11.41 eV.", "Up to 8 eV, the mean ε₂ of the transitions between bands has a local peak of 15 at 1.6 eV. For light polarised along a, the ε₂ of the transitions between bands is already over 1 at 0.3 eV, the lowest energy that is looked at, so no onset is given. A clear window, in which it stays under 1 just above the plasmon, is looked for only where the plasmon lies under 5 eV.", "At 633 nm, depending on the polarisation, it reflects 43% along a, 45% along b and 42% along c, a contrast of 4 points by the unrounded values.", "The absorption of a small sphere of it in water has no strong, clear peak between 0.5 and 5 eV, but rises to 54 μm² per μm³ by 5 eV. The sphere's plasmon needs ε₁ near −3.5 and a small ε₂.", "From 4.47 eV to 4.84 eV, ε₁ is negative for one polarisation and positive for another, and that is the widest of several such stretches. But to count as hyperbolic it has to be larger in size than ε₂ in both, and no such range is 0.05 eV wide. Within that stretch it comes nearest at 4.66 eV, where ε is −1.3 + 11i along a, 1.1 + 9.4i along b and −1.1 + 10i along c."]}, "run_times": {"this_property": ["r²SCAN+rVV10 single point with independent-particle optics (8 atoms, 224 k-points, 112-point k-mesh for the optics, 175 bands, k·p interpolation between the k-points): 3.4 min on 4 vCPUs (AMD EPYC)."]}}